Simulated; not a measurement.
{"formula": "Ba6Sr2Ca", "space_group": "P2_1/m", "property": "electric field gradients and quadrupole couplings", "method": {"name": "r²SCAN", "program": "dft", "known_error": "In our tests on 74 crystals, none a known magnet or with a U, 83 quadrupole couplings lay typically 10% from the measured ones, but small ones can be far off, and in four salts with nearly degenerate d orbitals Fe's Mössbauer splittings were mostly 1.6 to 3 times too large."}, "notes": ["The gradients are for atoms at rest. Vzz is the tensor's principal value of largest size. A coupling is the size of eQVzz/h, for the isotope's tabulated quadrupole moment Q (Stone, IAEA, INDC(NDS)-0833, 2021). A site's number counts its element's sites in the structure's order.", "The gradients are those of the magnetic state, whose order, uneven filling of the orbitals or slight distortion can give a site a gradient or an asymmetry that the structure's symmetry forbids. Where it makes a site's atoms differ, the largest is given. An NQR line leaves out the hyperfine field of that order, which would split it."], "caution": "Some of these results are doubtful; see the notes after them.", "values": {"sites": {"Ba1": {"Vzz_1e21_V_per_m2": 2.0, "asymmetry": 0.25, "Vzz_axis": "along b", "isotope": "137Ba", "quadrupole_coupling_size_MHz": 11.4, "highest_NQR_line_MHz": 5.76}, "Ba2": {"Vzz_1e21_V_per_m2": 1.87, "asymmetry": 0.08, "Vzz_axis": "along b", "isotope": "137Ba", "quadrupole_coupling_size_MHz": 10.7, "highest_NQR_line_MHz": 5.35}, "Ba3": {"Vzz_1e21_V_per_m2": -2.09, "asymmetry": 0.8, "isotope": "137Ba", "quadrupole_coupling_size_MHz": 11.9, "highest_NQR_line_MHz": 6.57}, "Ba4": {"Vzz_1e21_V_per_m2": -2.86, "asymmetry": 0.79, "isotope": "137Ba", "quadrupole_coupling_size_MHz": 16.3, "highest_NQR_line_MHz": 8.98}, "Ba5": {"Vzz_1e21_V_per_m2": 2.68, "asymmetry": 0.87, "Vzz_axis": "along b", "isotope": "137Ba", "quadrupole_coupling_size_MHz": 15.3, "highest_NQR_line_MHz": 8.56}, "Ba6": {"Vzz_1e21_V_per_m2": 2.82, "asymmetry": 0.63, "Vzz_axis": "along b", "isotope": "137Ba", "quadrupole_coupling_size_MHz": 16.1, "highest_NQR_line_MHz": 8.56}, "Sr1": {"Vzz_1e21_V_per_m2": 2.2, "asymmetry": 0.24, "isotope": "87Sr", "quadrupole_coupling_size_MHz": 16.2, "highest_NQR_line_MHz": 2.69}, "Sr2": {"Vzz_1e21_V_per_m2": 1.51, "asymmetry": 0.13, "isotope": "87Sr", "quadrupole_coupling_size_MHz": 11.2, "highest_NQR_line_MHz": 1.86}, "Ca": {"Vzz_1e21_V_per_m2": 0.78, "asymmetry": 0.04, "isotope": "43Ca", "quadrupole_coupling_size_MHz": 0.768, "highest_NQR_line_MHz": 0.164}}}, "structure": {"cell": {"a": 11.818, "b": 7.111, "c": 13.395, "beta": 100.81}, "sites": [["Ba", "2e", 0.0518, 0.25, 0.0948], ["Ba", "2e", 0.0516, 0.25, 0.4219], ["Ba", "2e", 0.3829, 0.25, 0.6476], ["Ba", "2e", 0.3845, 0.25, 0.9808], ["Ba", "2e", 0.7238, 0.25, 0.542], ["Ba", "2e", 0.7258, 0.25, 0.8667], ["Sr", "2e", 0.3944, 0.25, 0.3137], ["Sr", "2e", 0.7252, 0.25, 0.204], ["Ca", "2e", 0.0601, 0.25, 0.7602]], "relaxed_in": "r²SCAN", "starting_structure": "a calculated one from the Alexandria database"}, "ground_state": {"method": "r²SCAN", "program": "dft", "energy_above_hull_meV_per_atom": 0, "magnetic_order": "ferromagnetic", "kind_of_order_is_decided_in_this_method": false}, "notes_on_the_results": {"notes": ["At Sr1, Sr2 and Ca, a coarser mesh of k-points may change the gradient by up to a quarter, or by 0.04 × 10²¹ V/m² where it is small.", "Where the asymmetry is near 1, Vzz's sign and axis say little.", "The remaining notes are on the crystal's structure and ground state.", "The crystal's relaxation began in space group C2/m with 9 atoms in the primitive cell, and didn't keep that symmetry.", "The magnetic order is undecided, since a rougher run with opposed spins, which are slight within the atomic spheres, ended near or below parallel spins and wasn't followed up. DFT often gives a metal weak moments that the real one lacks, so this one's may not be real."]}, "run_times": {"this_property": ["r²SCAN single point with electric field gradients, 2 runs (36 atoms, spin-polarised): 48 min (24 k-points) and 99 min (60 k-points) on 32 vCPUs (Intel Xeon).", "r²SCAN single point with electric field gradients, with its SCF unconverged (36 atoms, 24 k-points, spin-polarised): 19 min on 16 vCPUs (AMD EPYC).", "Together these used 83 vCPU-hours."]}}